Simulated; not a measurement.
{"what": "The least recoil energy that knocks SiBr off a surface, as in sputtering and in the ion step of plasma atomic layer etching", "surface": "bare Si(100), with buckled dimers (p(2×2)), then modified (added Br: 2 in the cell, or 1.7 per nm²)", "kick": "It's given to the group SiBr, led by its Si, along the outward normal. All its atoms get the same velocity, whereas a real collision usually hits one. Of a recoil of the Si alone, only 26% would be the motion of the group as a whole, so its threshold could be quite different.", "series": "Other records change the material, its ending, the modifier, its coverage, the kicked atoms or the angle.", "method": "Born–Oppenheimer molecular dynamics in plane-wave PAW DFT, with r²SCAN in VASP, a cutoff of 400 eV and no dipole correction. It has a shifted 2×2 mesh, Gaussian smearing of 0.08 eV, whose free energy it follows, and the PAW files Br, H and Si.", "search": "The kicked atoms are given one common velocity, and the rest start still, at 0 K. Velocity Verlet moves them on VASP's forces, with no thermostat and a time step that keeps each move under about 0.1 Å. As bonds stretch, the electrons are solved again from spin-polarised starts, and a lower state is taken. A trial near the threshold then goes back to about where that state became the lower. The energy that it still gains is added to the outward motion of the kicked atoms and their ligands. A trial ends once the leading atom has turned back, or has come clear, with whatever it carries, by 2.5 Å more than the covalent radii's sum and at least 4 Å, or by 0.8 Å less once it's over the whole slab and pulled by under 0.2 eV/Å. One that does neither in 1.6 ps or 700 steps, or that nears the slab's next image, counts as not leaving. One that is clear counts as leaving if it has energy to spare. That is its kinetic energy along the normal, less the binding that remains and the numerical drift of the total energy, of which a hot molecule, or one with atoms that weren't kicked, is charged only its rise's share. The binding comes from the slab and the fragment calculated apart, each neutral and as it stands. Kicks are tried until one that takes it off and one that doesn't lie within 6%. That assumes that a stronger kick never does less, which can fail where the atom runs into others or can take them with it. Where that seemed likely, a weaker kick was tried too.", "limits": "This is one site and one direction, and counts only the first flight. What leaves is taken to be neutral, and the electrons stay in their lowest state that was found. Their total spin is free to change, which a real flight may be too quick for, and would then cost more. There are no vibrations, which would spread the threshold, and no spin–orbit coupling, which would lower it for a heavy open-shell atom. It isn't the ion energy at which sputtering begins, since an ion passes on only part of its energy, and that has to be turned outwards.", "check_against_measurements": "Three thresholds in r²SCAN were checked against electron-beam damage. A threshold's largest part is the energy to free an atom, which was checked by 24 elements' cohesive energies, without zero-point or spin–orbit terms. In r²SCAN those are a mean of 0.36 eV (6%) off, and the differences between elements 0.51 eV (25%), of which 94% have the right sign. The three thresholds meet the marks that were set beforehand, but those differences miss theirs, of 20%, so a comparison between elemental solids is rough. Si's own cohesive energy is 4.67 eV, 0.2% over its sublimation enthalpy at 298 K (CODATA, 1989). Its bonds to other elements weren't checked.", "slab": "Br₂H₁₆Si₅₆, over 118 Å². The slab was cut from the bulk crystal, with 7 atomic layers and an H-capped back. The lowest 2 layers and their H are held. Of the surface before its modification: The p(2×2) buckling stands in for the real face's closely related c(4×2). The modified layer is the lowest, in r²SCAN+rVV10 in our DFT code, of those that learned potentials proposed after 4,252 trial structures. A plasma leaves a layer that is less ordered, and often thicker. Its lattice is r²SCAN+rVV10's, from our DFT code. Its free atoms were relaxed in r²SCAN in VASP, to a largest force of 0.03 eV/Å.", "threshold_in_r²SCAN": {"eV": 16.5, "between_eV": [16.03, 16.93], "found": "as the middle of those two kicks, to within 2.7%", "the_Si_leaves_just_above_it_as": "SiBr", "ratio_to_the_frozen_removal_energy": 2.75}, "doubts": ["Some of these results are doubtful; see the notes after them."], "the_kicked_atoms": {"about": "In r²SCAN, before the kick. Bonds are judged by distance, up to 1.25 times the covalent radii's sum, but none is counted between a compound's cations, and only one for an H on a non-metal. Bader's charges scatter by about 0.1 e between like atoms, and divide a bond between the host's own atoms unreliably.", "kicked_mass_Da": 108.0, "depth_of_the_Si_under_the_highest_atom_Å": 2.08, "bonds_to_the_rest_Å": {"Si–Si": [2.35, 2.35, 2.42]}, "bonds_within_the_group_Å": {"Si–Br": [2.24]}, "Bader_charges_e": {"the_kicked_Si": 0.66, "the_whole_group": -0.01, "mean_of_the_atoms_that_hold_it": {"Si": 0.14}}, "the_slab's_gap_on_these_k_points_eV": 0.63}, "frozen_removal_energy": {"about": "The energy to take the kicked atoms far away with every atom frozen, theirs and the slab's, as single points on the r²SCAN structure. The slab and the free atoms are each neutral, and each the lowest that a few starting spins led to. The other methods start from r²SCAN's electronic states, and only rVV10 has long-range dispersion. Nothing relaxes, so it's more than a desorption energy.", "eV": {"r²SCAN": 6.0, "r²SCAN+rVV10": 6.24, "PBEsol": 5.86, "RPBE": 5.12, "HSE06": 6.12}, "the_methods": "agree that it costs energy", "spread_eV": 1.11, "spread_%_of_r²SCAN's": 18.5, "moments_in_r²SCAN_μB": {"free SiBr": 1, "the slab that is left": 0.0}, "note": "A level of the slab's is partly filled, by the smearing or at only some k-points, so its moment isn't an isolated vacancy's."}, "trials_in_r²SCAN": [{"kick_eV": 8.704, "outcome": "the Si turned back", "kicked_atoms_that_tore_off_the_Si": ["Br"], "others_that_flew_clear_and_were_taken_out": ["Br, with 3.04 eV along the normal"], "after_fs": 97, "steps_calculated": 38, "highest_rise_of_the_group's_centre_Å": 2.31, "gained_by_changes_of_spin_state_eV": 0.05, "drift_of_the_total_energy_%_of_the_kick": 0.4}, {"kick_eV": 10.88, "outcome": "the Si turned back", "kicked_atoms_that_tore_off_the_Si": ["Br"], "others_that_flew_clear_and_were_taken_out": ["Br, with 4.53 eV along the normal"], "after_fs": 85, "steps_calculated": 46, "highest_rise_of_the_group's_centre_Å": 2.6, "gained_by_changes_of_spin_state_eV": 0.03, "drift_of_the_total_energy_%_of_the_kick": 0.4}, {"kick_eV": 13.6, "outcome": "the Si turned back", "kicked_atoms_that_tore_off_the_Si": ["Br"], "others_that_flew_clear_and_were_taken_out": ["Br, with 5.9 eV along the normal"], "after_fs": 88, "steps_calculated": 43, "highest_rise_of_the_group's_centre_Å": 3.15, "gained_by_changes_of_spin_state_eV": 0.03, "drift_of_the_total_energy_%_of_the_kick": 0.6}, {"kick_eV": 15.17, "outcome": "the Si turned back", "kicked_atoms_that_tore_off_the_Si": ["Br"], "others_that_flew_clear_and_were_taken_out": ["Br, with 6.03 eV along the normal"], "after_fs": 104, "steps_calculated": 52, "highest_rise_of_the_group's_centre_Å": 3.61, "gained_by_changes_of_spin_state_eV": 0.01, "drift_of_the_total_energy_%_of_the_kick": 0.5}, {"kick_eV": 16.03, "outcome": "the Si turned back", "kicked_atoms_that_tore_off_the_Si": ["Br"], "others_that_flew_clear_and_were_taken_out": ["Br, with 5.84 eV along the normal"], "after_fs": 148, "steps_calculated": 67, "highest_rise_of_the_group's_centre_Å": 3.97, "gained_by_changes_of_spin_state_eV": 0.02, "drift_of_the_total_energy_%_of_the_kick": 0.3}, {"kick_eV": 16.93, "outcome": "SiBr leaves", "after_fs": 106, "steps_calculated": 67, "highest_rise_of_the_group's_centre_Å": 4.62, "kinetic_energy_along_the_normal_eV": 7.91, "binding_that_remains_eV": 0.15, "spare_eV": 7.67, "gained_by_changes_of_spin_state_eV": 0.04, "drift_of_the_total_energy_%_of_the_kick": 0.5}, {"kick_eV": 21.08, "outcome": "SiBr leaves", "after_fs": 84, "steps_calculated": 60, "highest_rise_of_the_group's_centre_Å": 4.44, "kinetic_energy_along_the_normal_eV": 13.19, "binding_that_remains_eV": 0.13, "spare_eV": 13.0, "gained_by_changes_of_spin_state_eV": 0.02, "drift_of_the_total_energy_%_of_the_kick": 0.3}], "the_slowest_flight_that_left": {"about": "In r²SCAN, after the kick of 16.93 eV. The rise, the kinetic energy and the pull are along the normal, for the centre of mass of the kicked atoms with any ligands that hung on them, less any that have broken away. Their moment is that within the PAW spheres, which hold only part of it.", "columns": ["fs", "rise_Å", "kinetic_energy_eV", "the_cell's_potential_energy_eV", "pull_back_eV_per_Å", "moment_μB"], "rows": [[9.5, 0.52, 15.99, 0.91, 3.31, 0.0], [19.47, 1.03, 13.91, 2.67, 4.44, 0.0], [29.74, 1.53, 11.93, 4.2, 2.8, 0.28], [40.39, 2.0, 10.79, 5.18, 2.06, 0.24], [53.41, 2.56, 9.74, 6.24, 1.79, 0.19], [65.24, 3.04, 8.93, 7.19, 1.51, 0.21], [77.82, 3.54, 8.33, 8.02, 0.86, 0.25], [91.34, 4.05, 8.03, 8.48, 0.35, 0.28], [104.44, 4.55, 7.92, 8.45, 0.14, 0.3]], "hardest_pull_eV_per_Å": 4.47, "at_a_rise_of_Å": 1.12, "as_SiBr_comes_clear": {"angle_from_the_normal_deg": 4, "kinetic_energy_of_its_sideways_motion_eV": 0.04, "kinetic_energy_of_its_rotation_and_vibration_eV": 0.26, "kinetic_energy_of_the_slab_eV": 0.4, "largest_move_of_an_atom_of_the_slab_Å": 0.52}}, "tests_of_the_method": {"The frozen removal energy in r²SCAN on a Γ-centred 3×3 mesh": {"eV": 6.01, "difference_eV": 0.01, "difference_%": 0.2}}, "structure": {"about": "In Å, with atoms counted from 0.", "cell": [[10.872, 0.0, 0.0], [0.0, 10.872, 0.0], [0.0, 0.0, 25.0]], "symbols": ["Si", "Si", "Si", "Si", "Si", "Si", "Si", "Si", "Si", "Si", "Si", "Si", "Si", "Si", "Si", "Si", "H", "H", "H", "H", "H", "H", "H", "H", "H", "H", "H", "H", "H", "H", "H", "H", "Si", "Si", "Si", "Si", "Si", "Si", "Si", "Si", "Si", "Si", "Si", "Si", "Si", "Si", "Si", "Si", "Si", "Si", "Si", "Si", "Si", "Si", "Si", "Si", "Si", "Si", "Si", "Si", "Si", "Si", "Si", "Si", "Si", "Si", "Si", "Si", "Si", "Si", "Si", "Si", "Br", "Br"], "positions": [[5.436, 5.436, 2.928], [8.154, 8.154, 2.928], [5.436, 0.0, 2.928], [8.154, 2.718, 2.928], [0.0, 5.436, 2.928], [2.718, 8.154, 2.928], [0.0, 0.0, 2.928], [2.718, 2.718, 2.928], [9.513, 6.795, 4.287], [1.359, 9.513, 4.287], [9.513, 1.359, 4.287], [1.359, 4.077, 4.287], [4.077, 6.795, 4.287], [6.795, 9.513, 4.287], [4.077, 1.359, 4.287], [6.795, 4.077, 4.287], [4.622, 4.638, 2.007], [6.25, 6.233, 2.007], [7.356, 7.339, 2.007], [8.951, 8.968, 2.007], [4.644, 10.056, 2.0], [6.227, 0.815, 2.0], [7.338, 1.927, 2.0], [8.969, 3.509, 2.0], [0.791, 6.251, 2.0], [10.08, 4.62, 2.0], [3.533, 8.945, 2.0], [1.903, 7.362, 2.0], [0.814, 0.798, 2.007], [10.057, 10.074, 2.007], [1.92, 1.904, 2.007], [3.515, 3.532, 2.007], [8.174, 5.416, 5.64], [0.036, 8.113, 5.645], [8.143, 0.01, 5.646], [10.827, 2.763, 5.643], [2.707, 5.446, 5.646], [5.392, 8.197, 5.638], [2.725, 10.865, 5.647], [5.477, 2.681, 5.645], [1.369, 6.77, 7.093], [4.058, 9.532, 7.094], [1.334, 1.384, 6.909], [4.097, 4.063, 6.917], [6.78, 6.809, 6.881], [9.527, 9.492, 6.917], [6.819, 1.349, 7.093], [9.499, 4.091, 7.108], [0.004, 5.435, 8.518], [2.702, 8.16, 8.49], [0.001, 0.0, 8.244], [2.718, 2.716, 8.244], [5.474, 5.424, 8.218], [8.165, 8.116, 8.218], [5.429, 10.888, 8.49], [8.155, 2.713, 8.517], [4.169, 6.74, 9.704], [6.849, 9.42, 9.705], [4.08, 1.505, 9.774], [6.671, 4.11, 9.753], [9.479, 6.918, 9.753], [1.213, 9.51, 9.773], [9.67, 1.365, 9.783], [1.353, 3.919, 9.783], [3.432, 4.674, 10.501], [5.986, 7.603, 10.928], [2.025, 0.694, 10.512], [5.035, 3.15, 11.202], [7.696, 5.894, 10.906], [10.439, 8.555, 11.201], [8.915, 10.157, 10.501], [0.451, 2.266, 11.238], [5.376, 8.213, 12.995], [8.245, 5.344, 13.005]], "held_atoms": [0, 1, 2, 3, 4, 5, 6, 7, 8, 9, 10, 11, 12, 13, 14, 15, 16, 17, 18, 19, 20, 21, 22, 23, 24, 25, 26, 27, 28, 29, 30, 31], "kicked_atoms": [65, 72], "direction_of_the_kick": [0, 0, 1], "moves_of_over_0.2_Å_by_the_end_of_the_trial_at_16.93_eV": {"Si 49": [0.13, -0.07, 0.16], "Si 52": [-0.07, 0.17, 0.25], "Si 53": [-0.17, 0.07, 0.26], "Si 54": [0.07, -0.13, 0.16], "Si 56": [0.23, 0.27, 0.38], "Si 57": [-0.28, -0.23, 0.38], "Si 59": [0.01, 0.13, 0.16], "Si 60": [-0.13, -0.01, 0.16], "Si 64": [0.01, 0.21, 0.02], "Si 65": [-0.2, 0.21, 3.8], "Si 68": [-0.02, 0.01, 0.34], "Si 70": [-0.21, -0.01, 0.01], "Br 72": [0.2, -0.2, 4.91], "Br 73": [0.18, -0.18, 0.23]}}, "notes_on_the_results": {"doubts": ["A kick of 8.704 eV already tears Br off the Si, which stays. So the kick that the Si needs doesn't show how strongly it's held."]}, "run_times": ["r²SCAN relaxation in VASP (74 atoms): 211 s on 32 vCPUs (Intel Xeon).", "single point in VASP (r²SCAN), 6 runs (72 to 74 atoms): 78 to 1,231 s each on 32 vCPUs (AMD EPYC, Intel Xeon).", "single points of a free atom or molecule in VASP, in several spin states (r²SCAN), 3 runs (2 atoms): 54 to 85 s each on 16 vCPUs (AMD EPYC, Intel Xeon).", "a leg of a r²SCAN trajectory in VASP, 13 runs (74 atoms): 506 to 7,088 s each on 32 vCPUs (AMD EPYC, Intel Xeon).", "single points in VASP (r²SCAN, r²SCAN+rVV10, PBEsol, RPBE), 2 runs (72 to 74 atoms): 151 to 364 s each on 32 vCPUs (AMD EPYC).", "single points of a free atom or molecule in VASP, in several spin states (r²SCAN, r²SCAN+rVV10, PBEsol, RPBE) (2 atoms): 99 s on 16 vCPUs (AMD EPYC).", "r²SCAN single point in VASP, with Bader's charges by critic2 (74 atoms): 139 s on 32 vCPUs (AMD EPYC).", "single points in VASP (r²SCAN, HSE06), 2 runs (72 to 74 atoms): 546 to 5,009 s each on 32 vCPUs (AMD EPYC).", "single points of a free atom or molecule in VASP, in several spin states (r²SCAN, HSE06) (2 atoms): 69 s on 16 vCPUs (AMD EPYC)."]}